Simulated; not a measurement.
{"formula": "Sr5Cr3O12F", "space_group": "P6_3", "property": "effective masses", "method": {"name": "r²SCAN+U without spin–orbit coupling or phonons, as the bare bands' conductivity masses, averaged over each edge's carriers at 300 K", "program": "The DFT code and BoltzTraP2 26.3.1"}, "notes": ["A carrier's mass is the harmonic mean over directions.", "The distance to the next band is the least at one k-point, among the states within 0.1 eV of the edge.", "A density-of-states mass is that of one band with both spins which would hold as many carriers.", "The moments are held in their order, which a real crystal may have lost at 300 K. Another order, even of nearly the same energy, can halve or double a heavy mass.", "These masses can depend strongly on the U, and with the same U two codes differed by a quarter in one of our tests. Real carriers in such a crystal may hop as small polarons, which are left out.", "The remaining notes are on the crystal's structure and ground state.", "r²SCAN+U can choose the wrong magnetic order, or give one to a crystal that really has none.", "With a U, an order of the d orbitals can distort a crystal far more than it really does."], "caution": "Some of these results are doubtful; see the notes after them.", "values": {"electron_mass_mₑ": 13, "electron_masses_by_direction_mₑ": {"in the ab plane": 14, "along c": 11}, "electron_density_of_states_mass_mₑ": 6.8, "effective_density_of_conduction_states_at_300_K_per_cm3": 4.4e+20, "conduction_bottom_at": "Γ", "distance_to_the_next_conduction_band_of_its_spin_eV": 0.0, "distance_to_the_conduction_bottom_of_the_other_spin_eV": 0.86, "hole_mass_mₑ": 34, "hole_masses_by_direction_mₑ": {"in the ab plane": 32, "along c": 41}, "hole_density_of_states_mass_mₑ": 11, "effective_density_of_valence_states_at_300_K_per_cm3": 8.9e+20, "valence_top_at": "K", "distance_to_the_next_valence_band_of_its_spin_eV": 0.0, "distance_to_the_valence_top_of_the_other_spin_eV": 2.38}, "structure": {"cell": {"a": 9.953, "c": 7.435}, "sites": [["Sr", "2b", "1/3", "2/3", 0], ["Sr", "2b", "1/3", "2/3", 0.5], ["Sr", "6c", 0.0095, 0.2496, 0.2525], ["Cr", "6c", 0.0303, 0.3993, 0.7533], ["O", "6c", 0.0859, 0.3355, 0.5723], ["O", "6c", 0.0965, 0.3513, 0.9376], ["O", "6c", 0.1277, 0.5967, 0.7479], ["O", "6c", 0.1663, 0.6869, 0.2521], ["F", "2a", 0, 0, 0.2683]], "relaxed_in": "r²SCAN+U (U = 1 eV on Cr)", "starting_structure": "a calculated one from the Materials Project"}, "ground_state": {"method": "r²SCAN+U", "program": "dft", "energy_above_hull_meV_per_atom": 0, "magnetic_order": "ferromagnetic", "kind_of_order_is_decided_in_this_method": false}, "notes_on_the_results": {"notes": ["The gap of these bands, 0.56 eV, is well under HSE06's, 2.30, but HSE06 can overstate the gaps of such compounds, so either may be the nearer.", "The real crystal may be a metal, without these band edges.", "The remaining notes are on the crystal's structure and ground state.", "The crystal's relaxation moved far from the starting structure.", "The crystal's relaxation began in space group P6_3/m with 42 atoms in the primitive cell, and didn't keep that symmetry.", "The magnetic order is undecided, since the lowest states are too close to rank with confidence.", "The gap depends on the order: in r²SCAN+U and on the same k-points, another state, with opposed spins and no net moment, has a gap that is 0.11 eV wider.", "In our tests on oxides of tetravalent or pentavalent Cr, so narrow a gap in r²SCAN with a U was typically a quarter of HSE06's. So it may be several times too narrow, though the only one that we could set against measurement was too wide."], "on_the_method": {"known_error": "We have no test on magnets or on bands as narrow as its electrons' and holes', whose masses depend strongly on the functional and the U, and whose real carriers often hop as small polarons."}}, "run_times": {"this_property": ["r²SCAN+U single point with band energies, 6 runs (42 atoms, 72 k-points, spin-polarised): from 69 s (bands at 1 k-point) to 9.7 min (bands at 320 k-points) on 16 vCPUs (AMD EPYC), summing to 31 min.", "BoltzTraP2, band interpolation and Boltzmann transport (42 atoms, 12 bands, 297 irreducible k-points): 4 s on 4 vCPUs (Intel Xeon).", "Together these used 8.3 vCPU-hours."]}}